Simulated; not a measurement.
{"formula": "HfO2", "space_group": "Pbcn", "property": "spin–orbit splittings at the band edges", "method": {"name": "r²SCAN with spin–orbit coupling", "program": "dft", "known_error": "In our tests on 11 semiconductors with no atom heavier than tellurium, r²SCAN's split-off energies were typically 5% under the measured ones (in Carrier and Wei, arXiv:cond-mat/0403409), while its gaps are usually too narrow, and its spin splittings have had only one test against measurement (Sakano et al., arXiv:1205.3005)."}, "notes": ["The bands, and so the gap, were made self-consistent with spin–orbit coupling, with no atom moved.", "The crystal has an inversion, which with time reversal keeps every level twofold, so no band's spins are split.", "Coordinates of k are in the reciprocal axes of the conventional cell.", "The remaining notes are on the crystal's structure and ground state.", "The gap in r²SCAN is typically 20 to 30% too narrow, by our tests."], "structure": {"cell": {"a": 4.831, "b": 5.814, "c": 15.994}, "sites": [["Hf", "4c", 0, 0.0237, 0.25], ["Hf", "8d", 0.0023, 0.3488, 0.0842], ["O", "8d", 0.2055, 0.3708, 0.5301], ["O", "8d", 0.2133, 0.0737, 0.3622], ["O", "8d", 0.2213, 0.3102, 0.1958]], "relaxed_in": "r²SCAN", "starting_structure": "a calculated one from the Materials Project"}, "values": {"r²SCAN_gap_without_the_coupling_eV": 4.79, "r²SCAN_gap_with_the_coupling_eV": 4.78, "valence_top_at": "Γ", "conduction_bottom_at": "near k = (0, 0, 0.42)", "valence_spin_splitting_meV": 0, "valence_spin_splitting_coefficient_α_eV_Å": 0, "conduction_spin_splitting_meV": 0, "conduction_spin_splitting_coefficient_α_eV_Å": 0}, "measured": ["Measured on HfO2 (phase not stated): band gap 5.8 eV.", "Measured on HfO2 (phase not stated): band gap 5.9 eV.", "Measured on HfO2 (phase not stated): band gap 5.68 eV."], "ground_state": {"method": "r²SCAN", "program": "dft", "energy_above_hull_meV_per_atom": 42, "magnetic_order": "none"}, "notes_on_the_results": {"notes": ["Without the coupling, neither edge is a threefold level that lies clear of the other bands, so no split-off energy is given.", "The remaining notes are on the crystal's structure and ground state.", "The crystal lies 42 meV per atom above another structure of this formula, a measured one (COD 1528988) in space group P2_1/c."]}, "run_times": {"this_property": ["r²SCAN+SOC single point with band energies (36 atoms, 24 k-points, with a search for the band edges over many further k-points): 54 s on 16 vCPUs (Intel Xeon)."]}}